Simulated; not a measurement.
{"property": "adsorption energy", "adsorbate": "N", "adsorbate_name": "nitrogen atom", "adsorbate_formula": "N", "surface": "bare θ-TaN(0001), ending in Ta", "series": ["Adsorption of single atoms on bare θ-TaN(0001), ending in Ta, changing the element", "Adsorption of NHx on bare θ-TaN(0001), ending in Ta, changing the number of H", "Adsorption of N on the bare close-packed faces of TiN, TaN and WC, changing the compound"], "definition": "The energy of the slab with one adsorbate, less those of the relaxed clean slab and the free adsorbate, so that a negative one means binding. It has no zero-point, thermal or spin–orbit term.", "method": "Plane-wave PAW DFT in our DFT code, with a dipole correction and Gaussian smearing of 0.2 eV, extrapolated to none. r²SCAN+rVV10 relaxed the slabs at a cutoff of 570 eV with a shifted 2×2 mesh, and their energies are single points with a shifted 3×3 mesh. rev-vdW-DF2, vdW-DF2 and RPBE each relaxed the lowest structure and its references again, with no search of its own (so a looser form may be lower in it) and with the slab scaled to its own lattice, at 510 eV (570 for vdW-DF2). VASP 6.6.1 repeated the main single points at 600 eV, from two starts of the spins and with a free moment. Its slabs had real-space projectors, and each of their starts began with a rough run in RPBE. The free adsorbate is in a box, at Γ with 0.01 eV of smearing. Our DFT code's cutoffs are the middle of a smooth edge, and its single points have its search for lower electronic states. The slab's runs have no spin, and that with the adsorbate was tested for a magnetic state.", "slab": "The slab was cut from the bulk crystal, with 7 atomic layers, and Ta outermost on both sides. The lowest 3 are held at the bulk's places. Its cell has 48 Ta and 36 N, and one adsorbate on one side, which is 1.12 per nm².", "search": "The learned potential PET-MAD with D3 and another learned potential proposed poses from 128 starts and 8 further moves. DFT took a few steps in 3 trials, and went on to relax 2. The search didn't look for reactions with the surface or for sites beneath it, which may lie lower. Starts were put in contact, so a barrier may lie between the gas and a structure here.", "known_errors": "Against 5 measured energies of small molecules on RuO₂, IrO₂ and TiN, r²SCAN+rVV10 failed our check. It missed them by 0.47 eV on average (41% of their mean), mostly binding too strongly. The other methods' errors in the energies were 31% in rev-vdW-DF2, 17% in vdW-DF2 and 36% in RPBE. Against the RPA on its own structures, on Cu, Ru, Mo and TiN, r²SCAN+rVV10 bound molecules more strongly by 0.42 eV on average (44%, in 38 cases), and atoms and radicals by 0.45 eV (12%, in 17). rev-vdW-DF2 did so by 21% and 13%. In 70 random cases, two searches that were at least as thorough as this one differed by over 0.05 eV in five (by up to 1.2 eV, or about 50%), and in a sixth only one of them found a minimum with the molecule whole. So a lower structure is missed in a few per cent or more. In 25 cases, 1.3 to 2 times the area moved the energy by 0.02 eV on average (1%), and 0.19 at most. On ten metallic faces two more held layers moved CO's and O's energies by 0.06 eV on average (2%), and by 0.13 at most.", "notes": ["θ-TaN has the structure of WC, and isn't the usual hexagonal phase, ε. Barrier films are mostly cubic or amorphous.", "The energies here count from a higher, metastable form."], "adsorption_energy_eV": {"r²SCAN+rVV10": -7.79, "rev-vdW-DF2": -7.91, "vdW-DF2": -7.6, "RPBE": -7.42, "r²SCAN+rVV10 in VASP": -7.78}, "agreement": "The 4 functionals agree on the sign. They span 0.49 eV, or 6% of r²SCAN+rVV10's value.", "the_same_from_half_of_N2_eV": {"r²SCAN+rVV10": -3.0, "rev-vdW-DF2": -2.75, "vdW-DF2": -2.49, "RPBE": -2.35, "r²SCAN+rVV10 in VASP": -3.0}, "in_r²SCAN+rVV10": {"geometry": {"about": "A bond here is a distance within 0.4 Å of the sum of two covalent radii, or 0.3 Å with H.", "binding": "It is bonded to 3 Ta of the surface, in a hollow with an atom of the next layer beneath it.", "bonds_to_the_surface": {"adsorbate N to surface Ta (which had 3 N among its neighbours)": {"ang": [2.01, 2.02, 2.02], "bond_index_ICOBI": [0.89, 0.87, 0.87]}}, "height_of_its_lowest_N_over_the_outermost_Ta_ang": 1.16, "largest_move_in_the_slab_but_for_H_ang": {"Ta": 0.06}, "shortest_distance_to_its_periodic_images_ang": 10.15}, "parts_of_the_energy_eV": {"straining_the_slab": 0.1, "joining_the_two_in_those_shapes": -7.89}, "rVV10's_term_within_the_whole_eV": -0.11, "bader_charges_e": {"net_on_the_adsorbate's_atoms": -1.48, "at_its_closest_bonds_before_and_after": {"surface Ta (which had 3 N among its neighbours)": [0.79, 1.18]}}, "work_function_clean_and_covered_eV": [5.23, 5.2], "d_band_centre_of_the_clean_site_from_the_fermi_level_eV": {"Ta": 1.42}, "moments_muB": {"free_adsorbate": 3.0, "clean_slab": 0.0, "slab_with_the_adsorbate": 0.0, "of_which_on_the_adsorbate_by_hirshfeld": 0.0}, "vibrations": {"about": "Harmonic and unscaled. The slab is fixed. Modes against the surface are rough, and those under 100 cm⁻¹ aren't listed.", "adsorbed_per_cm": [616, 397, 394], "change_of_zero_point_energy_on_adsorption_eV": 0.09}, "other_relaxed_structures": [{"binding": "It is bonded to 3 Ta of the surface, in a hollow with no atom of the next layer beneath it.", "closest_bonds": ["adsorbate N to surface Ta (which had 3 N among its neighbours), 1.94 Å", "adsorbate N to surface Ta (which had 3 N among its neighbours), 1.94 Å"], "energy_from_the_same_zero_eV": -7.47}], "structure": {"about": "In Å, from the slab's nearest atom, with z along the outward normal.", "cell_ang": [[10.15, 0.0, 0.0], [-5.075, 8.79, 0.0], [0.0, 0.0, 26.0]], "adsorbate": ["N 0.84 1.45 1.11"], "nearest_atoms_of_the_slab": ["Ta 0.00 0.00 0.00", "Ta 0.00 2.91 -0.01", "Ta 2.52 1.45 -0.01", "N 0.84 1.45 -1.53", "Ta -2.56 1.45 -0.07", "Ta 2.54 -1.49 -0.07", "Ta 2.54 4.40 -0.07", "N 0.83 4.39 -1.52", "N 3.39 2.92 -1.52", "N 3.38 -0.01 -1.52"]}}, "as_the_other_functionals_relaxed_it": {"rev-vdW-DF2": {"lattice_longer_by_percent": 0.3, "bond_from_its_N_to_Ta_ang": 2.03}, "vdW-DF2": {"lattice_longer_by_percent": 2.7, "bond_from_its_N_to_Ta_ang": 2.06}, "RPBE": {"lattice_longer_by_percent": 1.2, "bond_from_its_N_to_Ta_ang": 2.04}}, "orbital_levels_from_the_vacuum_eV": {"about": "An empty level within 1.2 eV of the vacuum is left out.", "r²SCAN+rVV10": {"free_adsorbate": {"highest_filled": -8.85, "lowest_empty": -3.11}}}, "runs_below": "They are those on the slab with its adsorbate, and any that ran out of memory. The references' had like inputs, and are left out with their warnings. The first steps were stopped after six on purpose, which our DFT code can call a failure.", "run_times": ["relaxations with a learned potential, and not DFT (85 atoms): 7 s on one shared H100.", "search for poses with the learned potential PET-MAD-S 1.6.0 and D3 (85 atoms): 271 s on 16 vCPUs (Intel Xeon).", "r²SCAN+rVV10 first steps from several poses in our DFT code (85 atoms): 531 s on 8 vCPUs (AMD EPYC).", "r²SCAN+rVV10 relaxation in our DFT code (85 atoms): 127 s on 8 vCPUs (AMD EPYC).", "r²SCAN+rVV10 forces at displaced structures, for vibrations, in our DFT code (85 atoms): 423 s on 8 vCPUs (AMD EPYC).", "r²SCAN+rVV10 single point in our DFT code (85 atoms): 3,637 s on 16 vCPUs (AMD EPYC).", "r²SCAN+rVV10 single point in our DFT code (85 atoms): 474 s on 8 vCPUs (AMD EPYC).", "run in our DFT code that needed more memory: 405 s on 8 vCPUs (AMD EPYC).", "rev-vdW-DF2 relaxation in our DFT code (85 atoms): 163 s on 8 vCPUs (Intel Xeon).", "rev-vdW-DF2 single point in our DFT code (85 atoms): 161 s on 8 vCPUs (AMD EPYC).", "vdW-DF2 relaxation in our DFT code (85 atoms): 184 s on 8 vCPUs (Intel Xeon).", "vdW-DF2 single point in our DFT code (85 atoms): 230 s on 8 vCPUs (Intel Xeon).", "RPBE relaxation in our DFT code (85 atoms): 89 s on 8 vCPUs (AMD EPYC).", "RPBE single point in our DFT code (85 atoms): 216 s on 8 vCPUs (Intel Xeon)."]}